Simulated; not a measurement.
{"formula": "TiPdZnIn", "space_group": "F-43m", "property": "relaxed structure and formation energy", "method": {"name": "r²SCAN", "program": "dft", "known_error": "On alloys and other crystals with few anions or none in our tests, it missed measured formation enthalpies by 0.05 eV per atom and volumes by 1.5% on average. Its competing phases and elements may have used any of our builds. Put on one zero, their energies agreed within 0.13 meV per atom in nine of ten, but about one magnetic run in fifty ended in another state."}, "notes": ["A learned potential took the relaxation's first steps, and DFT finished it. No distortion of lower symmetry was looked for, except any that an order of spins or orbitals brings, so the crystal may be unstable against one.", "The hull is built from a list of measured and predicted phases of these elements, in the same method. Most of those were relaxed by a learned potential and then loosely by DFT, which in a few left the potential's cell as it was.", "In our tests the cohesive energies of 22 transition metals missed by 0.4 eV per atom on average, and a compound carries its elements' errors in proportion.", "The states at the Fermi level are averaged over about 0.1 eV.", "Our list of phases has no other structure of this formula, so none was compared."], "values": {"formation_energy_eV_per_atom": -0.375, "energy_above_hull_meV_per_atom": 82, "cohesive_energy_eV_per_atom": 3.54, "band_gap_eV": 0.0, "states_at_fermi_level_per_eV_per_atom": 0.49, "unenhanced_sommerfeld_coefficient_mJ_per_K2_per_mol_of_atoms": 1.15, "density_g_per_cm3": 8.48, "volume_Å3_per_atom": 16.37, "magnetic_order": "none", "list_of_orders": [{"order": "spins opposed in 2/3 of the Ti–Ti pairs at 4.52 Å (0.3 μB on Ti)", "energy_meV_per_magnetic_atom": -0.9}, {"order": "no moments", "energy_meV_per_magnetic_atom": 0}], "dimensions_of_bonding": 3, "is_polar": false, "nearest_neighbours_Å": {"Pd–In": 2.77, "Ti–Pd": 2.77, "Ti–Zn": 2.77}, "neighbours": {"Ti": "4 Pd at 2.77 Å, 4 Zn at 2.77 Å and 6 In at 3.20 Å", "Pd": "4 Ti at 2.77 Å, 4 In at 2.77 Å and 6 Zn at 3.20 Å", "Zn": "4 Ti at 2.77 Å, 4 In at 2.77 Å and 6 Pd at 3.20 Å", "In": "4 Pd at 2.77 Å, 4 Zn at 2.77 Å and 6 Ti at 3.20 Å"}, "lowest_mixture_of_other_formulas": [{"formula": "Pd2In3", "space_group": "P-3m1", "share_of_atoms": 0.312, "formation_energy_eV_per_atom": -0.556, "structure_is_from": "the Materials Project"}, {"formula": "Ti2ZnIn", "space_group": "P4/mmm", "share_of_atoms": 0.25, "formation_energy_eV_per_atom": -0.283, "structure_is_from": "Alexandria"}, {"formula": "TiPd2Zn", "space_group": "I4/mmm", "share_of_atoms": 0.25, "formation_energy_eV_per_atom": -0.634, "structure_is_from": "Alexandria"}, {"formula": "TiZn2", "space_group": "P6_3/mmc", "share_of_atoms": 0.188, "formation_energy_eV_per_atom": -0.29, "structure_is_from": "the Materials Project"}], "energy_above_that_mixture_meV_per_atom": 82}, "structure": {"cell": {"a": 6.399}, "sites": [["Ti", "4a", 0, 0, 0], ["Pd", "4c", 0.25, 0.25, 0.25], ["Zn", "4d", 0.75, 0.75, 0.75], ["In", "4b", 0.5, 0.5, 0.5]], "relaxed_in": "r²SCAN", "before_relaxation": {"source": "a calculated one from the Alexandria database", "space_group": "F-43m", "cell": {"a": 6.453}, "sites": [["Ti", "4a", 0, 0, 0], ["Pd", "4c", 0.25, 0.25, 0.25], ["Zn", "4d", 0.75, 0.75, 0.75], ["In", "4b", 0.5, 0.5, 0.5]]}}, "notes_on_the_results": {"notes": ["The formation energy is relative to ω-Ti (lower in r²SCAN than its usual form), fcc Pd (ferromagnetic in r²SCAN, unlike the real metal; the moments lower that metal by about 10 meV per Pd atom), hcp Zn and tetragonal In.", "This is the lowest state found from five collinear starts. The list's distances and energies, per Ti, are from rougher runs with fewer k-points, on the structure relaxed from parallel spins. With the two compared states relaxed and with the full k-points, none of them keeps its moments."]}, "run_times": {"relaxation_and_ground_state": ["The learned potential PET-MAD, first guess at the structure, which DFT may not use (4 atoms): 9 s on 4 vCPUs (Intel Xeon).", "r²SCAN single point, 7 runs: from 5 s (4 atoms, 8×8×8 k-mesh, light settings) to 22 s (8 atoms, 256 k-points, spin-polarised, light settings) on 4 vCPUs (AMD EPYC), summing to 76 s.", "r²SCAN single point, 2 runs (8 atoms, 1,728 k-points, spin-polarised): 43 to 52 s each on 16 vCPUs (AMD EPYC).", "r²SCAN relaxation, 4 runs (4 atoms): from 10 s (8×8×8 k-mesh, spin-polarised, 4 steps) to 16 s (3,456 k-points, 2 steps) on 4 vCPUs (AMD EPYC), summing to 50 s.", "r²SCAN single point with band energies (4 atoms, 9×9×9 k-mesh, bands at 132 k-points): 11 s on 4 vCPUs (AMD EPYC).", "Together these used 35 vCPU-minutes."]}}